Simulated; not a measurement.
{"formula": "CaRh2P2", "space_group": "I4/mmm", "property": "orbital make-up of the electronic states", "method": {"name": "r²SCAN, with Löwdin's projections of the states", "program": "our DFT code", "known_error": "In our tests on 61 crystals, our DFT code and VASP agreed within 0.05 eV on a centre and 1 point on a share nine times in ten, but another choice of orbitals often changes a share by 10 to 60% of itself, and typically moves a centre by 0.1 eV, or by 0.3 for an early metal's d and 0.7 for a metal's p."}, "notes": ["Our DFT code projects the states on free atoms' orbitals, made orthogonal by Löwdin's method, and our own script averages over energy, so counts and shares are approximate.", "A shell's centre is the mean energy of the middle 80% of its filled states, over all its element's atoms, and its marks are the means around their 10% and 90% points. Its count includes its share of the bonds, so a formally empty shell has one too.", "Energies are from the Fermi level, and states are counted down to −12 eV, or −17 for P 3p. A shell may have gaps between its marks, so its centre is a mean and needn't be a level. Weight in a distant band can pull a mark far out, and the centre too.", "Densities of states are of both spins, and are converged to about 5%, except beside narrow peaks and in dips. Those at the Fermi level are averaged over about 0.1 eV, so beside a steep edge they take in its tail.", "The rest of the states lies in shells that aren't named, such as most elements' outer s, or in no orbital, as between the atoms. Most metals' empty p shells aren't projected on, so their neighbours' counts and shares take in part of that weight.", "The empty d shell of Ca is projected on for the shares, and not for the counts.", "The d shell of Ca is wide enough to take in part of the neighbours' states, so its weight at the Fermi level can be too high.", "The remaining notes are on the crystal's structure and ground state.", "A real form can lie above another if it is made at high pressure or temperature. DFT can also misrank two forms, as r²SCAN puts rutile above anatase, and hcp Co above bcc."], "values": {"filled_shells": {"Rh 4d": {"electrons_per_atom": 8.4, "centre_eV": -3.46, "lower_mark_eV": -6.1, "upper_mark_eV": -1.3}, "P 3p": {"electrons_per_atom": 3.7, "centre_eV": -5.25, "lower_mark_eV": -7.8, "upper_mark_eV": -1.6}}, "states_at_the_fermi_level_per_eV_per_atom": 0.63, "mean_states_per_eV_per_atom_in_ranges_from_the_fermi_level": {"−1.5 to 0 eV": 0.43, "−0.3 to 0 eV": 0.49, "0 to 0.3 eV": 0.5, "0 to 1.5 eV": 0.42}, "shares_at_the_fermi_level_percent": {"Rh 4d": 63, "P 3p": 22, "Ca 3d": 8, "the rest": 7}, "states_at_the_fermi_level_per_eV_per_atom_of_its_element": {"Ca 3d": 0.26, "Rh 4d": 1.0, "P 3p": 0.35}}, "structure": {"cell": {"a": 4.009, "c": 9.684}, "sites": [["Ca", "2a", 0, 0, 0], ["Rh", "4d", 0, 0.5, 0.25], ["P", "4e", 0, 0, 0.3843]], "relaxed_in": "r²SCAN", "starting_structure": "a calculated one from the Materials Project"}, "ground_state": {"method": "r²SCAN", "program": "our DFT code", "energy_above_hull_meV_per_atom": 32, "magnetic_order": "none"}, "notes_on_the_results": {"notes": ["Within 1.5 eV of the Fermi level the density of states, per eV and atom and averaged over about 0.1 eV, is highest (0.71) at +0.60 eV. It stays above half of that from −0.68 to +1.03 eV. Within 1.5 eV of the Fermi level it is lowest (0.22) at the upper end of that range.", "The remaining notes are on the crystal's structure and ground state.", "The crystal lies 32 meV per atom above another structure of this formula, one built by analogy with a form of CaIr₂P₂, in space group P3_221."]}, "run_times": {"this_property": ["Our DFT code, r²SCAN single point with density of states, 2 runs (5 atoms, 10×10×10 k-mesh, 18×18×18 k-mesh for the density of states): 16 to 22 s each on 4 vCPUs (AMD EPYC).", "Of these, the runs added for the analysis of the shells (methods run: r²SCAN) used 88 vCPU-seconds.", "Of these, the runs added for the analysis of the Fermi level (methods run: r²SCAN) used 64 vCPU-seconds.", "A calculation may also rest on runs that weren't added for it."]}}